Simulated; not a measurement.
{"formula": "Hf3VFe4", "space_group": "P4/mmm", "property": "optical response and colour of a metal", "method": {"name": "r²SCAN", "program": "dft", "known_error": "In our tests on 21 metals, its reflectance near 633 nm missed the measured one by 4 percentage points in the median, but by 19 to 28 in copper, TiN and AuAl₂, and in an earlier test by 38 in VN."}, "notes": ["The spectrum is that of independent particles, without local fields or spin–orbit coupling. The free electrons' damping isn't calculated, but taken as 0.1 eV. The transitions between bands are smeared by 0.1 eV, and their lifetimes, which would smooth peaks and dips, are left out.", "A reflectance is a flat surface's at normal incidence, and the colour is that of its mirror reflection in daylight. They and ε are means over polarisations. The film is free-standing and has that mean ε, and the sunlight is AM1.5G. The sphere is far smaller than the wavelength, and a value for a range is a mean over photon energy.", "These are the figures of the magnetic order that is given, and can change much with that order. The plasma energy and colour can be far off if the moments are false.", "The lowest plasmon is taken as the first energy at which ε₁ rises through zero with an ε₂ under 2, or under 5 if that zero is sharp. The strongest peak of energy loss can lie far higher. Over 8 eV ε₁ often grazes zero, so the plasmon can be many eV wide, and another zero could have counted. Its energy hasn't been tested against measurement.", "The remaining notes are on the crystal's structure and ground state.", "r²SCAN puts the magnetic metals Cr, Fe and Co too low in energy beside many of their compounds, so one that has been made can seem unstable, most of all where that element is among its competing phases.", "r²SCAN can give a metal moments that are too large, or that the real one lacks, and can choose the wrong order."], "structure": {"cell": {"a": 3.096, "c": 12.54}, "sites": [["Hf", "1a", 0, 0, 0], ["Hf", "2g", 0, 0, 0.2521], ["V", "1b", 0, 0, 0.5], ["Fe", "2h", 0.5, 0.5, 0.1276], ["Fe", "2h", 0.5, 0.5, 0.39]], "relaxed_in": "r²SCAN", "starting_structure": "a guess, made by putting other elements into a known structure and scaling its cell"}, "values": {"unscreened_plasma_energy_of_free_electrons_eV": 4.07, "least_unscreened_plasma_energy_over_polarisations_eV": 3.65, "polarisation_of_plasmon_and_onset": "across c", "lowest_plasmon_eV": 16.11, "interband_onset_eV": null, "reflectance_percent": {"450 nm": 48, "550 nm": 51, "633 nm": 52, "650 nm": 53}, "permittivity_at_633_nm": {"ε1": 3.5, "ε2": 21}, "interband_ε2": {"0.5 eV": 48, "0.75 eV": 35, "1 eV": 25, "1.25 eV": 27, "1.5 eV": 22, "2 eV": 21, "3 eV": 18, "5 eV": 10}, "colour_CIELAB": {"L*": 76, "a*": 0, "b*": 2, "C*": 2}, "sunlight_absorbed_by_an_opaque_piece_percent": 45, "daylight_through_a_10_nm_film_percent": 22, "width_of_hyperbolic_range_eV": 0.0, "absorption_of_a_small_sphere_in_water_um2_per_um3": {"400 to 700 nm": 12, "700 to 1350 nm": 5.5}, "mean_interband_ε2_from_800_to_2500_nm": 29}, "ground_state": {"method": "r²SCAN", "program": "dft", "energy_above_hull_meV_per_atom": 121, "magnetic_order": "ferrimagnetic"}, "notes_on_the_results": {"notes": ["The free electrons' plasma energy is 4.07 eV (4.3 across c and 3.6 along c). The plasmon is given for light polarised across c, where the crystal conducts best. That polarisation's ε₁ first rises through zero at 1.06 eV, but with an ε₂ of 22 that is too damped to count as a plasmon. The lowest zero that is sharp, or has little loss, is the plasmon at 16.11 eV.", "For light polarised across c, the ε₂ of the transitions between bands is already over 1 at 0.3 eV, the lowest energy that is looked at, so no onset is given. A clear window, in which it stays under 1 just above the plasmon, is looked for only where the plasmon lies under 5 eV.", "At 633 nm, depending on the polarisation, it reflects 53% across c and 51% along c, a contrast of 2 points.", "The absorption of a small sphere of it in water has no strong, clear peak between 0.5 and 5 eV, but rises to 52 μm² per μm³ by 5 eV. The sphere's plasmon needs ε₁ near −3.5 and a small ε₂.", "From 1.06 eV to 1.19 eV, ε₁ is negative for one polarisation and positive for another, and that is the widest of several such stretches. But to count as hyperbolic it has to be larger in size than ε₂ in both, and no such range is 0.05 eV wide. Within that stretch it comes nearest at 1.09 eV, where ε is 2.2 + 22i across c and −2.8 + 30i along c."]}, "run_times": {"this_property": ["r²SCAN single point with independent-particle optics (8 atoms, 726 k-points, 363-point k-mesh for the optics, 160 bands, k·p interpolation between the k-points, spin-polarised): 2.8 min on 4 vCPUs (AMD EPYC)."]}}